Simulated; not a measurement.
{"formula": "Sr4MnRuO8", "space_group": "Cmmm", "property": "band gap and magnetic moments under pressure", "method": {"name": "r²SCAN+U (U = 1.7 eV on Mn), from cells of slightly less and more volume with the shape and atoms relaxed, at 0 K", "program": "dft", "known_error": "In our tests of r²SCAN on nine mostly stiff crystals without moments, the gap's dE/d ln V was on average 1.0 eV from the measured one and its dE/dP 7 meV per GPa, though a soft crystal's error per GPa can be many times that, and those tests say nothing of a magnet's slopes."}, "notes": ["The remaining notes are on the crystal's structure and ground state.", "r²SCAN+U can choose the wrong magnetic order, or give one to a crystal that really has none."], "caution": "The crystal's structure or ground state is in some doubt; see the notes after the results.", "values": {"gap_slope_with_pressure_meV_per_GPa": -53.8, "gap_slope_with_log_volume_eV": 6.8, "least_direct_gap_slope_with_log_volume_eV": 6.8, "log_moment_slope_with_log_volume": 0.36, "hydrostatic_bulk_modulus_GPa": 126}, "structure": {"cell": {"a": 5.573, "b": 12.382, "c": 5.572}, "sites": [["Sr", "4i", 0, 0.3553, 0], ["Sr", "4j", 0, 0.1423, 0.5], ["Mn", "2a", 0, 0, 0], ["Ru", "2c", 0.5, 0, 0.5], ["O", "4i", 0, 0.1567, 0], ["O", "4j", 0, 0.3391, 0.5], ["O", "8o", 0.2559, 0, 0.256]], "relaxed_in": "r²SCAN+U (U = 1.7 eV on Mn)", "starting_structure": "a calculated one from the Materials Project"}, "ground_state": {"method": "r²SCAN+U", "program": "dft", "energy_above_hull_meV_per_atom": 0, "band_gap_eV": 0.33, "magnetic_order": "antiferromagnetic", "kind_of_order_is_decided_in_this_method": false}, "notes_on_the_results": {"notes": ["With 1% less and more volume (steps of 0.01 in ln V), and the shape and atoms relaxed, in the same magnetic order, the pressure changes by +1.30 and −1.23 GPa, which is a bulk modulus of 126 GPa. Each 1% of volume changes a by 0.35%, b by 0.29% and c by 0.36%.", "The r²SCAN+U gap changes by −68 meV when squeezed and by +68 meV when stretched, so dE/d ln V is 6.80 eV and dE/dP is −53.8 meV per GPa.", "The gap stays direct, so the least direct gap has nearly the same slope.", "The integral of the spin density's size, which is 0.49 μB per atom, changes by −0.36% when squeezed and by +0.35% when stretched, so d ln m/d ln V is 0.36.", "The remaining notes are on the crystal's structure and ground state.", "The magnetic order is undecided, since the lowest states are too close to rank with confidence.", "The gap depends on the order: in r²SCAN+U and on the same k-points, another state, with a net moment of 1.0 μB per formula unit, has a gap that is 0.10 eV narrower.", "The crystal has moments on Ru, which has no U, and in our tests on such compounds the gap in r²SCAN+U was typically a third of HSE06's.", "The ground state leaves out spin–orbit coupling, which is strong on Ru, and can change or remove the moments, and with them the order and any gap."]}, "run_times": {"this_property": ["r²SCAN+U relaxation in a fixed cell, 6 runs (28 atoms, 100 k-points, spin-polarised): from 32 s (2 steps) to 47 s (4 steps) on 16 vCPUs (AMD EPYC), summing to 3.7 min.", "r²SCAN+U single point with band energies, 3 runs (28 atoms, 100 k-points, bands at 33 k-points, spin-polarised): 27 to 41 s each on 16 vCPUs (AMD EPYC), summing to 1.7 min.", "Together these used 86 vCPU-minutes."]}}